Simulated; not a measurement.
{"formula": "Si", "space_group": "Fd-3m", "property": "an insulator's quasiparticle gap, with spin–orbit coupling", "method": {"name": "G₀W₀ with spin–orbit coupling, starting from the crystal as relaxed in r²SCAN", "program": "dft", "run_in": "G₀W₀ from r²SCAN", "as_run": ["G₀W₀ from r²SCAN, by the DFT code, on the structure that r²SCAN relaxed in the DFT code, with the screening's full dependence on frequency and without phonons."], "in_general": "One step of many-body perturbation theory corrects the band edges, usually r²SCAN's. With elements beyond Ni, each then moves as spin–orbit coupling moves it in r²SCAN. Excitons and phonons are left out. On 23 heavy-atom crystals it missed measured gaps by 0.2 eV on average and 0.9 at worst, mostly too wide. Beyond those, CsF's was 0.8 too narrow. Copper's filled d levels make gaps about 1 eV too narrow, probably partly because our basis is incomplete. The DFT code calculates the quasiparticle levels, and r²SCAN's with and without the coupling. Our own scripts extrapolate the first in plane waves and k-points, interpolate them onto the crystal's denser bands, and add the coupling's effect.", "caveats": ["No parameter was fitted to measurement, but r²SCAN is G₀W₀'s usual start here because it came nearest to measured gaps in tests, which may have included this crystal."]}, "notes": ["G₀W₀ from r²SCAN, by the DFT code, on the structure that r²SCAN relaxed in the DFT code, with the screening's full dependence on frequency and without phonons."], "caution": "Some of these results are doubtful; see the notes after them.", "structure": {"origin_choice": 2, "cell": {"a": 5.444}, "sites": [["Si", "8a", 0.125, 0.125, 0.125]], "relaxed_in": "r²SCAN", "starting_structure": "a measured one from the Crystallography Open Database"}, "values": {"band_gap_by_G₀W₀_in_eV": 1.33, "least_direct_gap_by_G₀W₀_in_eV": 3.39, "excess_of_the_least_direct_gap_over_the_band_gap_by_G₀W₀_in_eV": 2.07}, "notes_on_the_results": {"notes": ["Band gap by G₀W₀: 1.33 eV, indirect, from Γ to a point near k = (0.86, 0, 0). The least direct gap is 3.39 eV, at Γ. Here k is in the reciprocal axes of the conventional cell. No atom is heavy enough for spin–orbit coupling to matter, so it wasn't calculated.", "In r²SCAN, G₀W₀'s two edge states lie 0.77 eV apart. With bare exact exchange in place of r²SCAN's exchange and correlation they would lie 5.6 eV apart, so screening takes back 4.2 eV. The quasiparticles' weights Z are 0.77 at the top and 0.79 at the bottom.", "Convergence: 512 k-points, with the screening and the empty bands cut off at 100 eV, give an unconverged 1.13 eV. Extrapolating the mesh, from 128 and 512 points, changes that by +0.01 eV. Extrapolating the basis, by runs with harder PAW files and cutoffs of up to 600 eV on a coarser mesh, changes it by +0.19 eV. An edge lies between the mesh's points, where the correction is interpolated. The numerical error is about ±0.06 eV, mostly from the basis."], "on_the_method": {"caveats": ["An edge lies between the mesh's points, where the correction is interpolated. The numerical error is about ±0.06 eV, mostly from the basis."], "uncertainty_of_the_calculation": {"band gap": "0.06 eV"}}}, "run_times": {"this_calculation": ["G₀W₀@r²SCAN quasiparticle energies with their ground state, 6 runs (2 atoms): from 1 s (2×2×2 k-mesh, 96 bands, 100 eV screening cutoff) to 62 s (2×2×2 k-mesh, 1,350 bands, 600 eV screening cutoff) on 4 vCPUs (Intel Xeon), summing to 2.4 min.", "r²SCAN single point with band energies (2 atoms, 8×8×8 k-mesh, bands at 24 k-points): 1 s on 4 vCPUs (Intel Xeon).", "Together these used 9.8 vCPU-minutes."]}}